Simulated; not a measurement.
{"film": "amorphous In–Ga–Zn oxide (In:Ga:Zn = 1:2:1)", "defect": "one added F", "series": "Added F atoms in amorphous In–Ga–Zn oxide (In:Ga:Zn = 1:2:1), from site to site", "method": "Plane-wave PAW DFT in our DFT code, at the one k-point (¼, ¼, ¼) and at the film's own fixed lattice. r²SCAN found the structures, with the middle of a smooth cutoff at 330 eV in the searches and then at 540 eV. HSE06, DD-PBE0 and HISS are single points at those structures, at 510 eV. DD-PBE0 has 1/ε∞ = 0.287 of exact exchange, by the film's calculated ε∞, and HISS is a double range-separated hybrid. An even number of electrons was relaxed without spin, and then tested for a lower magnetic state in r²SCAN, but not in the hybrids. \"HSE06, relaxed\" is no single point, but has each structure converged again in HSE06. At each charge DFT relaxed starting structures about the site. Where a first round of those gave a form of the wanted sort, with an even number of electrons, a learned potential proposed more. The lowest form of that sort was taken, which needn't be the lowest in the cell. Where hops were searched, it then settled, step by step, into any lower minimum that it reaches with its charge kept, either over less than 0.2 eV or, if that minimum is no hop away, by a way no higher than its lowest hop. The film wasn't annealed about it. Only the ion F⁻ was searched, between the film's atoms or in the place of an O that it pushes out. The first starts lay within about 3.5 Å of the chosen O, and were followed wherever they relaxed to. A formation energy has the Fermi level at the same method's conduction edge, counts F from ½F₂ at rest, and has Kumagai and Oba's correction for a charge's images. The edges are from a 2×2×2 mesh through Γ. Electrons that spread over more than a quarter of the atoms are the band's, and give no value. Atoms' charges and spins, lengths and harmonic wavenumbers are r²SCAN's, the last with all but the defect's own atoms held. A free energy adds the ideal gases, those atoms' modes and an O₂'s spin states, less the chosen O's three modes for each O of the film that those atoms include or replace, and no other change in the film's vibrations or edges. To see whether the glass itself had relaxed, each of r²SCAN's forms was undone and relaxed, which can miss a gain. A form one hop away wasn't, and may include one. It's the end of a hop that was recorded, and others may end lower. In, Ga and Zn count as bonded to O, F or N within 2.65, 2.35 and 2.5 Å, and to Cl within 0.35 more. Two anions are bonded within 2.1 Å, or 2.3 with Cl. A metal's count of O leaves out an added O₂. Its bond to O is broken or made if it passes that length by 0.15 Å on both sides. Coordinates are in Å from the middle of the defect's anions, or from the O that has most of a lone hole, as are a form's distances to the chosen site and to other forms. The film's change leaves out any atom that is added or taken out, with its bonds.", "film's_making": "The film is modelled by 8 cubic, periodic and stoichiometric cells of 171 atoms, with no surface and no hydrogen of their own. A learned potential cooled each from a melt, at 10 K/ps from 1,900 to 700 K, at no pressure. r²SCAN relaxed the cells to zero pressure, though a cube keeps a shear stress of about 1 GPa, and aged them: it put a vacancy (neutral, and +2) or a proton at each O, or a hydride beside each metal atom, relaxed, undid that and relaxed again, and kept any form that was over 0.04 eV lower with no O–O or metal–metal bond. A wider search can still find lower ones. A sputtered or ALD film isn't made so, and its structure may differ.", "known_errors": "At 30 sites of ten such defects in three compositions, r²SCAN's search was repeated with up to twice the starts and other random shakes. Of their 55 forms, 51 kept their energy within 0.05 eV. The other four differed by 0.3 to 0.5 eV (20 to 35% of r²SCAN's mean gap), two each way, so a search can miss a lower form. In cells four times as large, relaxed again in r²SCAN at the lower cutoff and with no new search, 55 formation energies moved by 0.13 eV, and 39 levels by 0.12 (root mean squares; both about 9% of that gap). Those of charged added O, of two holes and of two trapped electrons moved by up to 0.5. At the same structures, 16 r²SCAN levels differed in VASP by 0.04 eV, and 47 formation energies by 0.08 (root mean squares; 3 and 6% of that gap).", "lab_check": "No energy or level of this defect in an amorphous film was compared with a measurement, so those and their trends with composition are unchecked. In crystals, the enthalpies of making ZnF₂ and GaF₃ from their metals' oxides and F₂, with O₂ given off, were compared with measured ones, at 298 K and with r²SCAN's harmonic modes. HSE06's were 2.5% off (0.05 eV for each F; a root mean square), within our bar of 0.2 eV, r²SCAN's and DD-PBE0's 3%, and HISS's 6%. HSE06's gap of amorphous InGaZnO₄ is 21% under measured ones, and DD-PBE0's and HISS's are 8 to 9% over.", "cell": {"atoms": "In18 Ga36 Zn18 O99", "side_Å": 13.03, "film's_density_g/cm³": 5.66}, "site": "cell 5, site 163, an O that was chosen at random, apart from its cell's others, though its defect then led to a lower form of the cell", "cell's_gap_eV": {"r²SCAN": 1.74, "HSE06": 2.88, "DD-PBE0": 3.95, "HISS": 3.8, "HSE06, relaxed": 2.95}, "calculated_static_permittivity_in_the_correction": 12.2, "charges": [{"charge": "−1", "starting_structures": "45", "it_is": "a fluoride ion", "its_anions": [{"atom": "F", "its_metals_(and_how_many_O_each_has)": "Zn at 2.04 Å (5 O), Ga at 2.05 Å (4 O)", "Bader_charge_e": -0.81}], "from_the_chosen_site_Å": 1.63, "film's_change": {"furthest_move": "O by 0.99 Å", "move_over_0.5_Å": "1 O", "bonds_made": "1 In–O and 1 Ga–O"}, "atoms_within_3.5_Å_xyz": "F 0.00 0.00 0.00; Zn 1.65 -1.19 -0.14; Ga -1.72 0.01 -1.13; Zn 0.41 0.33 2.48; O -0.66 1.22 -2.17; Zn -0.97 -2.20 0.98; O -1.76 -1.79 -0.74; O 1.97 -0.73 1.79; O -1.11 -0.98 2.42; O -2.78 0.74 0.29; O 0.87 -2.89 0.83; O 2.03 -1.16 -2.08; In 1.37 0.67 -2.84; Zn -0.19 2.95 -1.30; O 3.17 0.59 -0.26; O 1.21 2.08 2.20", "its_own_atoms'_wavenumbers_cm⁻¹": [355, 234, 229], "formation_energy_eV": {"r²SCAN": -3.34, "HSE06": -3.28, "DD-PBE0": -3.77, "HISS": -3.81, "HSE06, relaxed": -3.3}, "of_which_the_images'_correction_in_r²SCAN_eV": 0.1, "to_add_for_a_free_energy_eV": {"against": "1 bar of F₂", "100 °C": 0.32, "250 °C": 0.44}}], "notes": ["Adding this defect and undoing it lowered the cell by 0.09 eV in r²SCAN, so the search began again from the lower cell, in which the chosen O may have moved, and all values are counted from that."], "note_on_the_runs": "A run of rough relaxations has up to four, with the time of all and the steps of the longest.", "run_times": ["rough r²SCAN relaxations of a search, in our DFT code, 28 runs (171 to 172 atoms): 138 to 1,822 s each on 4 vCPUs (AMD EPYC, Intel Xeon).", "relaxations with a learned potential, and not DFT, 2 runs (172 atoms): 7 to 9 s each on one shared H100.", "r²SCAN relaxation and single point, in our DFT code, 3 runs (171 to 172 atoms): 277 to 630 s each on 8 vCPUs (AMD EPYC, Intel Xeon).", "single points in HSE06, DD-PBE0, HISS, with the search for lower states, in our DFT code, 2 runs (171 to 172 atoms): 43 to 52 s each on one H100.", "HSE06 relaxation and single point, in our DFT code, 2 runs (171 to 172 atoms): 25 to 27 s each on one H100.", "r²SCAN force constants by finite differences, in our DFT code, 2 runs (171 to 172 atoms): 393 to 614 s each on 8 vCPUs (Intel Xeon).", "the molecule F₂ in each method, with its modes, in our DFT code (2 atoms): 127 s on 8 vCPUs (AMD EPYC).", "rough r²SCAN relaxations of a search, in our DFT code (171 atoms): 49 s on 8 vCPUs (AMD EPYC).", "single points in r²SCAN, HSE06, DD-PBE0, HISS, with the search for lower states, in our DFT code (171 atoms): 129 s on one H100.", "single points in HSE06, with the search for lower states, in our DFT code (171 atoms): 43 s on one H100."]}